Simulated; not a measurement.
{"formula": "MgRu2Si", "space_group": "Fm-3m", "property": "relaxed structure and formation energy", "method": {"name": "r²SCAN", "program": "dft", "known_error": "On alloys and other crystals with few anions or none in our tests, it missed measured formation enthalpies by 0.05 eV per atom and volumes by 1.5% on average. Its competing phases and elements may have used any of our builds. Put on one zero, their energies agreed within 0.13 meV per atom in nine of ten, but about one magnetic run in fifty ended in another state."}, "notes": ["A learned potential took the relaxation's first steps, and DFT finished it. No distortion of lower symmetry was looked for, except any that an order of spins or orbitals brings, so the crystal may be unstable against one.", "The hull is built from a list of measured and predicted phases of these elements, in the same method. Most of those were relaxed by a learned potential and then loosely by DFT, which in a few left the potential's cell as it was.", "In our tests the cohesive energies of 22 transition metals missed by 0.4 eV per atom on average, and a compound carries its elements' errors in proportion.", "The states at the Fermi level are averaged over about 0.1 eV.", "The formation energy is relative to hcp Mg, hcp Ru and diamond Si."], "values": {"formation_energy_eV_per_atom": -0.356, "energy_above_hull_meV_per_atom": 70, "cohesive_energy_eV_per_atom": 5.1, "band_gap_eV": 0.0, "states_at_fermi_level_per_eV_per_atom": 0.8, "unenhanced_sommerfeld_coefficient_mJ_per_K2_per_mol_of_atoms": 1.9, "density_g_per_cm3": 8.03, "volume_Å3_per_atom": 13.16, "magnetic_order": "none", "dimensions_of_bonding": 3, "is_polar": false, "nearest_neighbours_Å": {"Mg–Ru": 2.58, "Ru–Si": 2.58}, "neighbours": {"Mg": "8 Ru at 2.58 Å and 6 Si at 2.97 Å", "Ru": "4 Si at 2.58 Å, 4 Mg at 2.58 Å and 6 Ru at 2.97 Å", "Si": "8 Ru at 2.58 Å and 6 Mg at 2.97 Å"}, "lowest_mixture_of_other_formulas": [{"formula": "MgRu4Si3", "space_group": "P4/mmm", "share_of_atoms": 0.667, "formation_energy_eV_per_atom": -0.582, "structure_is_from": "Alexandria"}, {"formula": "Mg3Ru2", "space_group": "P4_132", "share_of_atoms": 0.278, "formation_energy_eV_per_atom": -0.138, "structure_is_from": "the Materials Project"}, {"formula": "Ru", "share_of_atoms": 0.056}], "energy_above_that_mixture_meV_per_atom": 70}, "structure": {"cell": {"a": 5.95}, "sites": [["Mg", "4a", 0, 0, 0], ["Ru", "8c", 0.25, 0.25, 0.25], ["Si", "4b", 0.5, 0.5, 0.5]], "relaxed_in": "r²SCAN", "before_relaxation": {"source": "a calculated one from the Alexandria database", "space_group": "Fm-3m", "cell": {"a": 6}, "sites": [["Mg", "4a", 0, 0, 0], ["Ru", "8c", 0.25, 0.25, 0.25], ["Si", "4b", 0.5, 0.5, 0.5]]}}, "notes_on_the_results": {"notes": ["Another structure of this formula, one from OQMD in space group Cmcm, lies 49 meV per atom below the crystal. That structure has a formation energy of −0.406 eV per atom and 14.2 Å³ per atom, and is listed with 8 atoms in its primitive cell. On its own mesh of k-points, that structure's gap is zero in r²SCAN.", "The relaxed crystal is itself among the listed phases, one built by analogy with a form of Ru₂BeSi.", "No lower state came from starting with parallel or opposed spins."]}, "run_times": {"relaxation_and_ground_state": ["The learned potential PET-MAD, first guess at the structure, which DFT may not use (4 atoms): 17 s on 4 vCPUs (AMD EPYC).", "r²SCAN single point, 11 runs: from 3 s (4 atoms, 9×9×9 k-mesh, light settings) to 15 s (8 atoms, 432 k-points, spin-polarised, light settings) on 4 vCPUs (Intel Xeon), summing to 88 s.", "r²SCAN relaxation, 2 runs (4 atoms, 4 steps): 9 s (9×9×9 k-mesh) and 10 s (16×16×16 k-mesh) on 4 vCPUs (Intel Xeon).", "r²SCAN single point with band energies (4 atoms, 1,024 k-points, bands at 145 k-points): 11 s on 4 vCPUs (Intel Xeon).", "Together these used 9.0 vCPU-minutes."]}}